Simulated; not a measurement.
{"formula": "KThCl5", "space_group": "C2/c", "property": "band gap", "method": {"name": "HSE06, without phonons or spin–orbit coupling, but for the values that name the coupling", "program": "dft"}, "notes": ["The change that spin–orbit coupling makes to the gap is from HSE06 made self-consistent with it.", "Coordinates of k are in the reciprocal axes of the conventional cell."], "caution": "The crystal's structure or ground state is in some doubt; see the notes after the results.", "values": {"band_gap_eV": 5.89, "gap_type": "direct", "valence_top_at": "zone-boundary point k = (0.5, 0.5, 0)", "conduction_bottom_at": "zone-boundary point k = (0.5, 0.5, 0)", "least_direct_gap_eV": 5.89, "band_gap_with_spin_orbit_eV": 5.8, "gap_type_with_spin_orbit": "indirect, but nearly direct", "least_direct_gap_with_spin_orbit_eV": 5.81}, "structure": {"cell": {"a": 11.619, "b": 7.928, "c": 10.946, "beta": 113.57}, "sites": [["K", "4e", 0, 0.4852, 0.25], ["Th", "4a", 0, 0, 0], ["Cl", "4e", 0, 0.0699, 0.25], ["Cl", "8f", 0.0976, 0.306, 1.0139], ["Cl", "8f", 0.2218, 0.1378, 0.6283]], "relaxed_in": "r²SCAN+rVV10", "starting_structure": "a calculated one from the Alexandria database"}, "ground_state": {"method": "r²SCAN+rVV10", "program": "dft", "energy_above_hull_meV_per_atom": 117, "band_gap_eV": 4.85, "band_gap_with_spin_orbit_eV": 4.75, "magnetic_order": "none"}, "notes_on_the_results": {"notes": ["The remaining notes are on the crystal's structure and ground state.", "The crystal's relaxation moved far from the starting structure.", "The crystal lies 117 meV per atom above another structure of this formula, one from our own calculations in space group C2/c too but with its atoms arranged differently."], "on_the_method": {"known_error": "In our tests on ten ionic halides to which it gave 4 to 6 eV, HSE06 was 1.1 to 2.6 eV narrower than the measured band gap."}}, "run_times": {"this_property": ["HSE06 single point with band energies, 2 runs (14 atoms, 15 k-points): 9 s (bands at 2 k-points) and 24 s (bands at 6 k-points) on 16 vCPUs.", "HSE06+SOC single point with band energies (14 atoms, 15 k-points, bands at 2 k-points): 63 s on 32 vCPUs (AMD EPYC).", "Together these used 42 vCPU-minutes."]}}